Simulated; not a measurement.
{"series": "Selective deposition: PCl₃ [phosphorus trichloride], with no inhibitor, on two surfaces. The first is each member in turn, and the second is amorphous SiO₂ with 4.1 OH per nm²", "what_changes": "the first surface", "about": "These values are gathered from the members' own records, and the series may have further members that aren't given here. A pair of members is compared in the methods that have both. The methods disagree on it if two put it in opposite orders, each by more than any stated margin, and it's otherwise too close to tell if one is within that margin. Signs are counted likewise. A percentage is null where the mean size is within the margin. Agreement between methods doesn't show that they're right.", "quantities": [{"quantity": "log₁₀ of the precursor's uptake on the first surface over that on the second, at 250 °C", "methods_and_checks": ["Plane-wave PAW DFT, on periodic slabs. Learned potentials quenched any glass and proposed the poses and paths, and r²SCAN+rVV10 refined the lowest, so it gives the structures, bond lengths and charges. The other functionals' energies are single points on those structures, with hybrids only where the slab has a gap. A lower pose or path may exist, and only a few sorts of first reaction were searched. Rates are by transition-state theory, with the precursor at 10 Pa, and some vibrations only estimated. They can't exceed the collisions, so methods that reach that limit agree whatever their barriers. The precursor's uptake is how often an empty site gains it for at least a second. Where the bound molecule stays that long, every collision is assumed to count, less any that a calculated saddle before that state turns back. Otherwise it's the collisions times the chance of its likeliest reaction that leaves its central atom there. It has a range where a product can fall back or carry that atom off, or where the whole molecule, if it ignored its neighbours, would fill most sites but leaves within a second, as the further step that uses that state up takes a second or no time. Where r²SCAN+rVV10 has a by-product leave within that second, its calculated exit is the further step, and gives no range. A method that gives a member such a range has no value for it, so the tallies leave it out, and can overstate the agreement. An H that splits off on a metal is assumed not to return. rev-vdW-DF2 and optB88-vdW are close kin, so their agreement shows little. A star marks what is bound to the surface, and ·H a molecule or ligand that has taken up a hydrogen. This method's transition states missed our check against measurements: r²SCAN+rVV10 put 18 of 19, mostly of small molecules on silicon and metals, lower against the gas than experiments do, and was off by 0.38 eV on average (76% of their mean size, or 3.7 decades in a rate at 250 °C), and rev-vdW-DF2 by 0.30 eV (59%). A second check judged r²SCAN+rVV10's mean errors by pass marks that we fixed beforehand. Its measurements are mostly of small molecules, and its desorptions mostly of weakly bound ones, near 200 K. The 55 free-energy barriers to desorption from metals were 22% off, mostly too high, which passes, but is no better than guessing one value for all (rev-vdW-DF2 was 30% off, mostly too low, and misses). Without Au and Ag r²SCAN+rVV10's error is 32%, which would miss. The 31 on bare oxides and graphite were 18% off, which passes (rev-vdW-DF2 was 29% off, and misses). The 20 prefactors of desorption were 1.5 decades off, mostly too high, which only just passes, but is no better than guessing one value for all. The 16 free-energy barriers to a first reaction on metals were 26% off, mostly too low, which misses (rev-vdW-DF2 was 26% off, mostly too low, and misses). The 14 free-energy barriers to a layer's decomposition on metals were 51% off, mostly too high, which misses, and is no better than guessing one value for all (rev-vdW-DF2 was 50% off, and misses). The worst was four times too high, in a perfect layer that left its fragments no free site, and 3 more layers gave no value. The 10 chances that a precursor reacts at a collision were 4.2 decades off, too high in 8, which misses, and is no better than guessing one value for all (rev-vdW-DF2 was 4.0 decades off, too high in 8, and misses). About half of those references are our estimates from the dose that saturates a face, whereas the calculation is for its best site. The 12 chances that H₂ or CH₄ reacts at a collision with a metal were 1.6 decades off, too high in 12, which passes (rev-vdW-DF2 was 1.0 decades off, too high in 10, and passes). The 43 full layers' densities were 27% off, which misses. On metals the outcome was right for 42 of 43 molecules that react on heating, and 18 of 27 that leave whole, which misses. Another 5 of its slowest cases hadn't ended. No rate was checked for a precursor of Mo, Ru or Hf, on a native oxide, or for any precursor on a layer. Such calculations failed our test of whether they predict a measured selectivity. A kinetic rule, which we fixed beforehand, turned their energies into a call of growth on one surface, on the other, or with no selectivity. It was right for 22 of 50 published cases (44%), where always saying “no selectivity” is right for 25. Of the 25 selective cases it got 6 and had 3 backwards, and it called 9 of the other 25 selective. Where all the functionals agreed it was right for 19 of 38. On 24 further cases it got 11, as does that same guess. This tests the slabs, the energies and that rule together, and says nothing of any one energy's accuracy. The simpler comparisons of rates that are given here weren't tested themselves, and neither they nor the methods' agreement should be read as a forecast of whether or where a film grows. Each surface is one small, ideal patch, which is taken to stay as it is. A rate is that of the most reactive site that was found, however scarce, so a face with few such sites can seem as reactive as one with many. Steps, grain boundaries, dirt, later reactions, the precursor's decomposition in the gas and the growth of nuclei are left out, so a ratio of first steps' rates isn't a film's selectivity."], "members": [{"member": "Ge(100)-(2×1), with one H on each dimer atom", "note": "By r²SCAN+rVV10, on H-terminated Ge the precursor is taken up by reacting (PCl₃ → PCl₂* + Cl*), at under 10^-10 s⁻¹, or at about 10^-8 s⁻¹ if the product of another path (Ge–H* + PCl₃ → Ge–Cl* + PHCl₂), which can fall back or desorb, is used up at once. On H-terminated Ge the top is approximate, so the rate is rough. On H-terminated Ge part of that reaction's way has no calculated top, so the rate may be too high. On H-terminated Ge every H is taken to stay, but some may leave as H₂ at this temperature, and the uptake at the freed atoms, which is left out, could be far faster and so overturn any lead of the other face's. On SiO₂ the precursor is taken up by reacting (O–H* + PCl₃ → O–PCl₂* + HCl), at about 10^-8 s⁻¹. Its calculated uptake is left undecided between the two by all 4 methods. It's under 10^-4 s⁻¹ on both by all 4 methods. Its reaction on H-terminated Ge has these doubts. Its top is the highest structure on the lowest way through all that DFT's search calculated, and may be no true saddle. Its reaction energy is that of a lower form of the product, to which no way was calculated. Our H-terminated Ge(100) is taken to keep all its H, but a dimer's loss of H₂ costs only 1.3 eV on average in r²SCAN+rVV10. So a hot face has some bare dimers, whose reactions are left out, and can outweigh those that are given."}, {"member": "Si(100)-(2×1), with one Cl on each dimer atom", "note": "By r²SCAN+rVV10, on Cl-terminated Si the precursor is taken up by reacting (PCl₃ → PCl₂* + Cl*, opening one of the face's Si–Si bonds), at under 10^-10 s⁻¹. On SiO₂ the precursor is taken up by reacting (O–H* + PCl₃ → O–PCl₂* + HCl), at about 10^-8 s⁻¹. Its calculated uptake is at least tenfold faster on SiO₂ by all 4 methods. It's under 10^-4 s⁻¹ on both by all 4 methods. Its reaction on Cl-terminated Si has these doubts. "}, {"member": "Si(100)-(2×1), with one H on each dimer atom", "note": "By r²SCAN+rVV10, on H-terminated Si the precursor is taken up by reacting (PCl₃ → PCl₂* + Cl*), at under 10^-10 s⁻¹, or at about 10^-9 s⁻¹ if the product of another path (Si–H* + PCl₃ → Si–Cl* + PHCl₂), which can fall back or desorb, is used up at once. On SiO₂ the precursor is taken up by reacting (O–H* + PCl₃ → O–PCl₂* + HCl), at about 10^-8 s⁻¹. Its calculated uptake is left undecided between the two by all 4 methods. It's under 10^-4 s⁻¹ on both by all 4 methods. Its reaction on H-terminated Si has these doubts. Its reaction energy is that of a lower form of the product, to which no way was calculated. Our H-terminated Si(100) is taken to keep all its H, but a dimer's loss of H₂ costs only 2.2 eV on average in r²SCAN+rVV10. So a hot face has some bare dimers, whose reactions are left out, and can outweigh those that are given."}, {"member": "Si(110), with one H on each top Si atom", "note": "By r²SCAN+rVV10, on H-terminated Si(110) the precursor is taken up by reacting (Si–H* + PCl₃ → Si–PCl₂* + HCl), at under 10^-10 s⁻¹. On SiO₂ the precursor is taken up by reacting (O–H* + PCl₃ → O–PCl₂* + HCl), at about 10^-8 s⁻¹. Its calculated uptake is at least tenfold faster on SiO₂ by all 4 methods. It's under 10^-4 s⁻¹ on both by all 4 methods.", "r²SCAN+rVV10": -8.1, "rev-vdW-DF2": -6.5, "optB88-vdW": -7.3}, {"member": "Si₀.₅Ge₀.₅(100)-(2×1), with one Cl on each dimer atom", "note": "By r²SCAN+rVV10, on Cl-terminated SiGe the precursor is taken up by reacting (PCl₃ → PCl₂* + Cl*, opening one of the face's Si–Ge bonds), at under 10^-10 s⁻¹. On SiO₂ the precursor is taken up by reacting (O–H* + PCl₃ → O–PCl₂* + HCl), at about 10^-8 s⁻¹. Its calculated uptake is at least tenfold faster on SiO₂ by all 4 methods. It's under 10^-4 s⁻¹ on both by all 4 methods."}, {"member": "Si₀.₅Ge₀.₅(100)-(2×1), with one H on each dimer atom", "note": "By r²SCAN+rVV10, on H-terminated SiGe the precursor is taken up by reacting (PCl₃ → PCl₂* + Cl*, opening one of the face's Si–Ge bonds), at under 10^-10 s⁻¹, or at about 10^-9 s⁻¹ if the product of another path (Ge–H* + PCl₃ → Ge–Cl* + PHCl₂), which can fall back or desorb, is used up at once. On H-terminated SiGe that reaction may have an easier way than the one that is given, so the rate may be too low. On H-terminated SiGe every H is taken to stay, but some may leave as H₂ at this temperature, and the uptake at the freed atoms, which is left out, could be far faster and so overturn any lead of the other face's. On SiO₂ the precursor is taken up by reacting (O–H* + PCl₃ → O–PCl₂* + HCl), at about 10^-8 s⁻¹. Its calculated uptake is left undecided between the two by r²SCAN+rVV10, rev-vdW-DF2 and optB88-vdW, but within tenfold on the two by HSE06-D3(BJ). It's under 10^-4 s⁻¹ on both by all 4 methods. Its reaction on H-terminated SiGe has these doubts. Another proposed path, which might be lower, came to nothing in DFT. Its reaction energy is that of a lower form of the product, to which no way was calculated. Our H-terminated SiGe(100) is taken to keep all its H, but a dimer's loss of H₂ costs only 1.7 eV on average in r²SCAN+rVV10. So a hot face has some bare dimers, whose reactions are left out, and can outweigh those that are given."}, {"member": "bare Ge(100), with buckled dimers (p(2×2))", "note": "By r²SCAN+rVV10, on bare Ge the precursor is taken up by reacting (PCl₃ → PCl₂* + Cl* (one of its paths)), at about 10^4 s⁻¹. On SiO₂ the precursor is taken up by reacting (O–H* + PCl₃ → O–PCl₂* + HCl), at about 10^-8 s⁻¹. Its calculated uptake is at least tenfold faster on bare Ge by all 4 methods. Its binding on bare Ge has these doubts. Scissions were searched for within a row of dimers. One across the trough between two rows is given only if a pose fell that way, and its top might be lower, as one molecule's was by 0.25 eV. Its reaction on bare Ge has these doubts. ", "r²SCAN+rVV10": 12.2, "rev-vdW-DF2": 11.5, "optB88-vdW": 10.3, "HSE06-D3(BJ)": 13.1}, {"member": "bare Si(100), with buckled dimers (p(2×2))", "note": "By r²SCAN+rVV10, on bare Si the precursor is taken up by reacting (PCl₃ → PCl₂* + Cl*), at about 10^4 s⁻¹. On bare Si DFT didn't search for a barrier on the way to that path's start, so the rate may be too high. On SiO₂ the precursor is taken up by reacting (O–H* + PCl₃ → O–PCl₂* + HCl), at about 10^-8 s⁻¹. Its calculated uptake is at least tenfold faster on bare Si by all 4 methods.", "r²SCAN+rVV10": 12.3, "rev-vdW-DF2": 11.7, "optB88-vdW": 10.4, "HSE06-D3(BJ)": 13.2}, {"member": "bare Si₀.₅Ge₀.₅(100), with buckled dimers (p(2×2))", "note": "By r²SCAN+rVV10, on bare SiGe the precursor is taken up by reacting (PCl₃ → PCl₂* + Cl*), at about 10^4 s⁻¹. On bare SiGe DFT didn't search for a barrier on the way to that path's start, so the rate may be too high. On SiO₂ the precursor is taken up by reacting (O–H* + PCl₃ → O–PCl₂* + HCl), at about 10^-8 s⁻¹. Its calculated uptake is at least tenfold faster on bare SiGe by all 4 methods.", "r²SCAN+rVV10": 12.3, "rev-vdW-DF2": 11.7, "optB88-vdW": 10.4, "HSE06-D3(BJ)": 13.2}], "agreement": {"margin": 1.0, "all methods": {"on_each_member's_sign": {"agree": 4, "disagree": 0}, "on_each_pair's_order": {"agree": 3, "disagree": 0, "too_close_to_tell": 3}}, "rev-vdW-DF2 against r²SCAN+rVV10": {"on_each_member's_sign": {"agree": 4, "disagree": 0}, "on_each_pair's_order": {"agree": 3, "disagree": 0, "too_close_to_tell": 3}, "mean_difference": -0.075, "mean_absolute_difference_as_percent_of_the_mean_size": 7.8, "mean_absolute_difference_in_changes_between_members_as_percent_of_their_mean_size": 11.3}, "optB88-vdW against r²SCAN+rVV10": {"on_each_member's_sign": {"agree": 4, "disagree": 0}, "on_each_pair's_order": {"agree": 3, "disagree": 0, "too_close_to_tell": 3}, "mean_difference": -1.22, "mean_absolute_difference_as_percent_of_the_mean_size": 14.5, "mean_absolute_difference_in_changes_between_members_as_percent_of_their_mean_size": 13.2}, "HSE06-D3(BJ) against r²SCAN+rVV10": {"on_each_member's_sign": {"agree": 3, "disagree": 0}, "on_each_pair's_order": {"agree": 0, "disagree": 0, "too_close_to_tell": 3}, "mean_difference": 0.9, "mean_absolute_difference_as_percent_of_the_mean_size": 7.3, "mean_absolute_difference_in_changes_between_members_as_percent_of_their_mean_size": null}}}, {"quantity": "the precursor's binding energy on the first clean surface less that on the second, in eV, which is negative where the first binds it more strongly", "methods_and_checks": ["Plane-wave PAW DFT, on periodic slabs. Learned potentials quenched any glass and proposed the poses and paths, and r²SCAN+rVV10 refined the lowest, so it gives the structures, bond lengths and charges. The other functionals' energies are single points on those structures, with hybrids only where the slab has a gap. A lower pose or path may exist, and only a few sorts of first reaction were searched. This method's transition states missed our check against measurements: r²SCAN+rVV10 put 18 of 19, mostly of small molecules on silicon and metals, lower against the gas than experiments do, and was off by 0.38 eV on average (76% of their mean size, or 3.7 decades in a rate at 250 °C), and rev-vdW-DF2 by 0.30 eV (59%). A second check judged r²SCAN+rVV10's mean errors by pass marks that we fixed beforehand. Its measurements are mostly of small molecules, and its desorptions mostly of weakly bound ones, near 200 K. The 55 free-energy barriers to desorption from metals were 22% off, mostly too high, which passes, but is no better than guessing one value for all (rev-vdW-DF2 was 30% off, mostly too low, and misses). Without Au and Ag r²SCAN+rVV10's error is 32%, which would miss. The 31 on bare oxides and graphite were 18% off, which passes (rev-vdW-DF2 was 29% off, and misses). The 20 prefactors of desorption were 1.5 decades off, mostly too high, which only just passes, but is no better than guessing one value for all. The 16 free-energy barriers to a first reaction on metals were 26% off, mostly too low, which misses (rev-vdW-DF2 was 26% off, mostly too low, and misses). The 14 free-energy barriers to a layer's decomposition on metals were 51% off, mostly too high, which misses, and is no better than guessing one value for all (rev-vdW-DF2 was 50% off, and misses). The worst was four times too high, in a perfect layer that left its fragments no free site, and 3 more layers gave no value. The 10 chances that a precursor reacts at a collision were 4.2 decades off, too high in 8, which misses, and is no better than guessing one value for all (rev-vdW-DF2 was 4.0 decades off, too high in 8, and misses). About half of those references are our estimates from the dose that saturates a face, whereas the calculation is for its best site. The 12 chances that H₂ or CH₄ reacts at a collision with a metal were 1.6 decades off, too high in 12, which passes (rev-vdW-DF2 was 1.0 decades off, too high in 10, and passes). The 43 full layers' densities were 27% off, which misses. On metals the outcome was right for 42 of 43 molecules that react on heating, and 18 of 27 that leave whole, which misses. Another 5 of its slowest cases hadn't ended. No rate was checked for a precursor of Mo, Ru or Hf, on a native oxide, or for any precursor on a layer. These are calculated steps on ideal slabs, and no forecast of whether or where a film grows, even where the methods agree. A rule that we built on such steps called 22 of 50 published cases of selective deposition rightly (44%), where always saying “no selectivity” gets 25."], "members": [{"member": "Ge(100)-(2×1), with one H on each dimer atom", "note": "Our H-terminated Ge(100) is taken to keep all its H, but a dimer's loss of H₂ costs only 1.3 eV on average in r²SCAN+rVV10. So a hot face has some bare dimers, whose reactions are left out, and can outweigh those that are given.", "r²SCAN+rVV10": 0.29, "rev-vdW-DF2": 0.3, "optB88-vdW": 0.41, "HSE06-D3(BJ)": 0.28, "ωB97M-V": 0.25}, {"member": "Si(100)-(2×1), with one Cl on each dimer atom", "r²SCAN+rVV10": 0.33, "rev-vdW-DF2": 0.3, "optB88-vdW": 0.43, "HSE06-D3(BJ)": 0.39, "ωB97M-V": 0.33}, {"member": "Si(100)-(2×1), with one H on each dimer atom", "note": "Our H-terminated Si(100) is taken to keep all its H, but a dimer's loss of H₂ costs only 2.2 eV on average in r²SCAN+rVV10. So a hot face has some bare dimers, whose reactions are left out, and can outweigh those that are given.", "r²SCAN+rVV10": 0.31, "rev-vdW-DF2": 0.25, "optB88-vdW": 0.39, "HSE06-D3(BJ)": 0.28, "ωB97M-V": 0.28}, {"member": "Si(110), with one H on each top Si atom", "r²SCAN+rVV10": 0.32, "rev-vdW-DF2": 0.27, "optB88-vdW": 0.42, "HSE06-D3(BJ)": 0.33, "ωB97M-V": 0.31}, {"member": "Si₀.₅Ge₀.₅(100)-(2×1), with one Cl on each dimer atom", "r²SCAN+rVV10": 0.32, "rev-vdW-DF2": 0.3, "optB88-vdW": 0.42, "HSE06-D3(BJ)": 0.37, "ωB97M-V": 0.32}, {"member": "Si₀.₅Ge₀.₅(100)-(2×1), with one H on each dimer atom", "note": "Our H-terminated SiGe(100) is taken to keep all its H, but a dimer's loss of H₂ costs only 1.7 eV on average in r²SCAN+rVV10. So a hot face has some bare dimers, whose reactions are left out, and can outweigh those that are given.", "r²SCAN+rVV10": 0.29, "rev-vdW-DF2": 0.25, "optB88-vdW": 0.38, "HSE06-D3(BJ)": 0.26, "ωB97M-V": 0.27}, {"member": "bare Ge(100), with buckled dimers (p(2×2))", "note": "Its binding on bare Ge has these doubts. Scissions were searched for within a row of dimers. One across the trough between two rows is given only if a pose fell that way, and its top might be lower, as one molecule's was by 0.25 eV.", "r²SCAN+rVV10": -0.32, "rev-vdW-DF2": -0.14, "optB88-vdW": 0.04, "HSE06-D3(BJ)": -0.35}, {"member": "bare Si(100), with buckled dimers (p(2×2))", "r²SCAN+rVV10": -0.47, "rev-vdW-DF2": -0.34, "optB88-vdW": -0.15, "HSE06-D3(BJ)": -0.53}, {"member": "bare Si₀.₅Ge₀.₅(100), with buckled dimers (p(2×2))", "r²SCAN+rVV10": -0.49, "rev-vdW-DF2": -0.29, "optB88-vdW": -0.11, "HSE06-D3(BJ)": -0.53}], "agreement": {"margin": 0.05, "all methods": {"on_each_member's_sign": {"agree": 8, "disagree": 0, "too_close_to_tell": 1}, "on_each_pair's_order": {"agree": 20, "disagree": 0, "too_close_to_tell": 16}}, "rev-vdW-DF2 against r²SCAN+rVV10": {"on_each_member's_sign": {"agree": 9, "disagree": 0}, "on_each_pair's_order": {"agree": 20, "disagree": 0, "too_close_to_tell": 16}, "mean_difference": 0.0356, "mean_absolute_difference_as_percent_of_the_mean_size": 22.9, "mean_absolute_difference_in_changes_between_members_as_percent_of_their_mean_size": 30.4}, "optB88-vdW against r²SCAN+rVV10": {"on_each_member's_sign": {"agree": 8, "disagree": 0, "too_close_to_tell": 1}, "on_each_pair's_order": {"agree": 20, "disagree": 0, "too_close_to_tell": 16}, "mean_difference": 0.183, "mean_absolute_difference_as_percent_of_the_mean_size": 52.5, "mean_absolute_difference_in_changes_between_members_as_percent_of_their_mean_size": 35.5}, "HSE06-D3(BJ) against r²SCAN+rVV10": {"on_each_member's_sign": {"agree": 9, "disagree": 0}, "on_each_pair's_order": {"agree": 20, "disagree": 0, "too_close_to_tell": 16}, "mean_difference": -0.00889, "mean_absolute_difference_as_percent_of_the_mean_size": 10.2, "mean_absolute_difference_in_changes_between_members_as_percent_of_their_mean_size": 12.2}, "ωB97M-V against r²SCAN+rVV10": {"on_each_member's_sign": {"agree": 6, "disagree": 0}, "on_each_pair's_order": {"agree": 0, "disagree": 0, "too_close_to_tell": 15}, "mean_difference": -0.0167, "mean_absolute_difference_as_percent_of_the_mean_size": 5.4, "mean_absolute_difference_in_changes_between_members_as_percent_of_their_mean_size": null}}}]}